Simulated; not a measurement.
{"material": "amorphous Ga₀.₉Hf₀.₁O₁.₅₅ on InP", "family": "amorphous insulators on silicon, germanium and other cubic channels", "design": {"channel": "InP", "host": "Ga", "guest": "Hf", "share": 0.1, "nitrogen": 0}, "what": "one cell of amorphous Ga₀.₉Hf₀.₁O₁.₅₅", "formula": "Ga42Hf5O73", "method": "Quenched from the melt with the learned potential PET-MAD, which also gave the vibrations, and relaxed with its cell in r²SCAN (our DFT code). The gap with vibrations is from one snapshot, so its difference from the gap at rest is noisy. A gap is at Γ. It passes over one filled level for every 20 anions, and up to as many empty ones that are spread over fewer than ten atoms. The optical permittivity is from r²SCAN in VASP.", "check_against_measurements": {"summary": "This method failed its check, against internal photoemission from one group on 12 channels and photoemission from seven groups on silicon. Between channels, a change in the insulator's conduction edge over the channel's valence edge was 0.68 eV off (root mean square), where 0.5 was allowed and predicting no change gives 0.70. A change of insulator was 0.69 eV off for electrons, against 0.64, and 0.87 for holes, against 0.92. Without silica, both were about twice as far off as predicting no change. Against internal photoemission, the conduction edges of insulators other than silica lay 0.5 eV too low on silicon, on average, and 0.5 eV too high on germanium. Barriers for holes were 0.7 eV too high on average, and Al₂O₃'s and HfO₂'s on silicon 0.9 to 2.3 eV too high. Nine of the alloy channels weren't compared, SiGe among them. The channel's gap, which the barrier for electrons subtracts, is unchecked, as are the density, the permittivity and the bonds.", "properties": {}}, "caveats": ["By our own rule, a cell is partly crystallised if its cations' strongest Bragg peak is over half a perfect crystal's. Glassy ones have 0.15 to 0.4 of it, and some lie between.", "The hybrid's gaps of these glasses can miss those of real films by about 2 eV either way. Silica's is 9.9 eV against a measured 8.9 (Afanas'ev and Stesmans, 2000)."], "quench_ps": 14.7, "partly_crystallised": false, "density_g_cm3": 5.538, "optical_permittivity_zz": 3.53, "gap_ev": {"r2scan": 2.958, "hse06": 4.075, "dielectric_dependent_pbe0": 5.139, "dielectric_dependent_pbe0_with_vibrations": 4.824}, "cations": {"Ga": {"anions_around": 4.429, "median_bond_angstrom": 1.883}, "Hf": {"anions_around": 6.6, "median_bond_angstrom": 2.123}}, "largest_force_left_ev_angstrom": 0.029, "structure_from_learned_potential": {"lattice_angstrom": [[11.446, 0.0, 0.0], [0.0, 11.446, 0.0], [0.0, 0.0, 11.446]], "sites_fractional": [["O", 0.2701, 0.0691, 0.9922], ["Ga", 0.5085, 0.9018, 0.2743], ["O", 0.9814, 0.0647, 0.5404], ["O", 0.4171, 0.6147, 0.6123], ["Ga", 0.0029, 0.0897, 0.2502], ["O", 0.9449, 0.8979, 0.0387], ["Ga", 0.9499, 0.5819, 0.9753], ["O", 0.2942, 0.5147, 0.0549], ["O", 0.9427, 0.2623, 0.2086], ["Ga", 0.0778, 0.4805, 0.5294], ["O", 0.1993, 0.7337, 0.6704], ["O", 0.5019, 0.3126, 0.4614], ["O", 0.7677, 0.3722, 0.5438], ["Hf", 0.7828, 0.9416, 0.0857], ["O", 0.7883, 0.6116, 0.9488], ["O", 0.2427, 0.0963, 0.7703], ["O", 0.3228, 0.0592, 0.2606], ["O", 0.0256, 0.1036, 0.887], ["Ga", 0.4137, 0.399, 0.3585], ["Ga", 0.8008, 0.3569, 0.7044], ["O", 0.071, 0.2133, 0.6681], ["O", 0.9476, 0.5726, 0.5635], ["O", 0.6269, 0.415, 0.0193], ["O", 0.6812, 0.2489, 0.1516], ["O", 0.2928, 0.2969, 0.3683], ["Ga", 0.5452, 0.8614, 0.7501], ["Ga", 0.71, 0.7043, 0.27], ["O", 0.1594, 0.4833, 0.2722], ["Ga", 0.6384, 0.5758, 0.0178], ["Ga", 0.1486, 0.553, 0.1273], ["O", 0.9425, 0.4217, 0.747], ["Ga", 0.083, 0.9718, 0.9803], ["O", 0.4938, 0.5135, 0.8604], ["Ga", 0.8175, 0.8922, 0.6393], ["Ga", 0.1445, 0.3258, 0.3065], ["O", 0.7662, 0.0809, 0.9694], ["O", 0.417, 0.8585, 0.1456], ["Ga", 0.3711, 0.6058, 0.9362], ["O", 0.9437, 0.8277, 0.5405], ["Ga", 0.5043, 0.3499, 0.8625], ["O", 0.7937, 0.1976, 0.7337], ["O", 0.6895, 0.3949, 0.3366], ["O", 0.0354, 0.6669, 0.0809], ["Ga", 0.4554, 0.2282, 0.6096], ["O", 0.6039, 0.5743, 0.5159], ["Ga", 0.6241, 0.4057, 0.1864], ["O", 0.7353, 0.1584, 0.3917], ["Ga", 0.8686, 0.1022, 0.8461], ["O", 0.3805, 0.295, 0.9511], ["Ga", 0.7385, 0.7359, 0.8509], ["Ga", 0.3423, 0.3678, 0.0938], ["O", 0.0348, 0.9414, 0.3118], ["O", 0.4069, 0.8975, 0.6698], ["O", 0.0375, 0.3541, 0.4447], ["O", 0.4699, 0.1355, 0.7546], ["Ga", 0.259, 0.1964, 0.8976], ["Ga", 0.6469, 0.0349, 0.4677], ["O", 0.1713, 0.4394, 0.6562], ["O", 0.0133, 0.6348, 0.8356], ["O", 0.6237, 0.244, 0.8683], ["O", 0.0747, 0.1068, 0.1063], ["O", 0.737, 0.5087, 0.7284], ["Ga", 0.7326, 0.5042, 0.4504], ["Ga", 0.1642, 0.7298, 0.8319], ["O", 0.9083, 0.9809, 0.7415], ["O", 0.6115, 0.158, 0.5794], ["O", 0.6185, 0.9234, 0.1534], ["Ga", 0.6366, 0.1251, 0.7456], ["Hf", 0.5592, 0.545, 0.6919], ["O", 0.2779, 0.7435, 0.9588], ["Ga", 0.3751, 0.0094, 0.7892], ["Ga", 0.2768, 0.8029, 0.1063], ["Ga", 0.0478, 0.2048, 0.506], ["O", 0.6671, 0.575, 0.1791], ["O", 0.8006, 0.6326, 0.3867], ["O", 0.4992, 0.366, 0.6942], ["O", 0.6934, 0.8368, 0.963], ["O", 0.669, 0.9634, 0.7358], ["O", 0.8471, 0.0526, 0.212], ["O", 0.0269, 0.4549, 0.0463], ["Ga", 0.2374, 0.1092, 0.1423], ["Ga", 0.2871, 0.8325, 0.5775], ["O", 0.22, 0.6916, 0.2076], ["Ga", 0.0868, 0.349, 0.7553], ["Ga", 0.2422, 0.6309, 0.354], ["O", 0.8265, 0.7949, 0.2024], ["O", 0.1408, 0.3059, 0.8992], ["O", 0.2107, 0.2806, 0.1411], ["Hf", 0.0172, 0.2777, 0.0389], ["O", 0.1223, 0.8936, 0.8378], ["O", 0.3958, 0.5564, 0.3576], ["O", 0.5704, 0.7592, 0.3394], ["O", 0.7238, 0.9084, 0.5115], ["O", 0.1697, 0.9454, 0.5687], ["O", 0.3412, 0.7673, 0.4392], ["O", 0.4626, 0.3735, 0.2032], ["O", 0.3394, 0.1411, 0.5465], ["Ga", 0.9009, 0.5899, 0.7198], ["Ga", 0.5327, 0.8453, 0.0248], ["Ga", 0.3493, 0.1372, 0.3922], ["Ga", 0.6599, 0.2801, 0.4626], ["O", 0.5135, 0.6797, 0.0056], ["O", 0.2607, 0.582, 0.819], ["O", 0.5105, 0.0184, 0.3838], ["O", 0.1048, 0.1671, 0.3533], ["O", 0.1951, 0.58, 0.4954], ["O", 0.8285, 0.7429, 0.7216], ["O", 0.4706, 0.9161, 0.8879], ["Ga", 0.2634, 0.5817, 0.6559], ["Ga", 0.9333, 0.6944, 0.4559], ["O", 0.8702, 0.2857, 0.9573], ["O", 0.5975, 0.7113, 0.763], ["Ga", 0.7952, 0.2013, 0.2494], ["Ga", 0.04, 0.9336, 0.4687], ["Ga", 0.7183, 0.2493, 0.9954], ["Ga", 0.4764, 0.665, 0.449], ["Hf", 0.0811, 0.0306, 0.7109], ["Hf", 0.0118, 0.801, 0.1939], ["O", 0.0394, 0.7082, 0.342], ["O", 0.1503, 0.8967, 0.1128]]}, "structure_after_r2scan": {"lattice_angstrom": [[11.404, -0.0, -0.091], [-0.0, 11.355, 0.066], [-0.091, 0.066, 11.553]], "sites_fractional": [["O", 0.2594, 0.0616, 0.9967], ["Ga", 0.5047, 0.9053, 0.2684], ["O", 0.9768, 0.0651, 0.539], ["O", 0.4183, 0.621, 0.6155], ["Ga", 0.9983, 0.0912, 0.2512], ["O", 0.9417, 0.8979, 0.0377], ["Ga", 0.9541, 0.5847, 0.9764], ["O", 0.2945, 0.5099, 0.0534], ["O", 0.9386, 0.2639, 0.2077], ["Ga", 0.0784, 0.4806, 0.5332], ["O", 0.1997, 0.7347, 0.6709], ["O", 0.5076, 0.3128, 0.4571], ["O", 0.769, 0.3744, 0.5466], ["Hf", 0.7802, 0.945, 0.0824], ["O", 0.7931, 0.6174, 0.952], ["O", 0.2428, 0.0965, 0.7721], ["O", 0.315, 0.0459, 0.2652], ["O", 0.027, 0.1003, 0.8856], ["Ga", 0.4164, 0.3977, 0.3537], ["Ga", 0.8011, 0.358, 0.7071], ["O", 0.0703, 0.2121, 0.6681], ["O", 0.9484, 0.5736, 0.5659], ["O", 0.6453, 0.4221, 0.026], ["O", 0.676, 0.2464, 0.1492], ["O", 0.3007, 0.288, 0.3631], ["Ga", 0.5452, 0.861, 0.7511], ["Ga", 0.7066, 0.7109, 0.273], ["O", 0.165, 0.4794, 0.2732], ["Ga", 0.6453, 0.5832, 0.0226], ["Ga", 0.153, 0.5519, 0.1295], ["O", 0.9443, 0.4218, 0.7478], ["Ga", 0.083, 0.9689, 0.9799], ["O", 0.4908, 0.5049, 0.8594], ["Ga", 0.8178, 0.8926, 0.638], ["Ga", 0.1495, 0.3221, 0.3095], ["O", 0.7624, 0.0831, 0.9661], ["O", 0.4148, 0.8596, 0.1402], ["Ga", 0.3722, 0.6016, 0.9367], ["O", 0.9432, 0.8286, 0.5396], ["Ga", 0.4909, 0.34, 0.8484], ["O", 0.7957, 0.1976, 0.7333], ["O", 0.6951, 0.3971, 0.3366], ["O", 0.0376, 0.6683, 0.0842], ["Ga", 0.458, 0.2295, 0.601], ["O", 0.6031, 0.5745, 0.519], ["Ga", 0.6275, 0.4084, 0.1876], ["O", 0.7379, 0.1578, 0.3911], ["Ga", 0.869, 0.1031, 0.8488], ["O", 0.38, 0.2853, 0.9518], ["Ga", 0.7416, 0.7397, 0.8511], ["Ga", 0.3433, 0.3615, 0.0917], ["O", 0.0312, 0.9412, 0.3127], ["O", 0.4089, 0.899, 0.6653], ["O", 0.0436, 0.3552, 0.446], ["O", 0.4729, 0.142, 0.7521], ["Ga", 0.2529, 0.1898, 0.9023], ["Ga", 0.6476, 0.0364, 0.4668], ["O", 0.1735, 0.4377, 0.6589], ["O", 0.0146, 0.6358, 0.8366], ["O", 0.6271, 0.2557, 0.8619], ["O", 0.0683, 0.1063, 0.109], ["O", 0.7381, 0.51, 0.7299], ["Ga", 0.7318, 0.507, 0.4529], ["Ga", 0.1653, 0.7283, 0.8313], ["O", 0.9067, 0.9823, 0.7409], ["O", 0.6148, 0.1578, 0.5781], ["O", 0.6168, 0.923, 0.1509], ["Ga", 0.6398, 0.1273, 0.7452], ["Hf", 0.5592, 0.5458, 0.6949], ["O", 0.2748, 0.7391, 0.9614], ["Ga", 0.3781, 0.0132, 0.7783], ["Ga", 0.2739, 0.8, 0.1059], ["Ga", 0.0453, 0.2051, 0.5068], ["O", 0.6631, 0.5828, 0.1832], ["O", 0.7974, 0.638, 0.3903], ["O", 0.4907, 0.3682, 0.6858], ["O", 0.6907, 0.8375, 0.9617], ["O", 0.6685, 0.9642, 0.7354], ["O", 0.8426, 0.052, 0.2112], ["O", 0.0301, 0.4556, 0.0487], ["Ga", 0.2312, 0.0998, 0.146], ["Ga", 0.2863, 0.8325, 0.5766], ["O", 0.2252, 0.6876, 0.2095], ["Ga", 0.0877, 0.3467, 0.7567], ["Ga", 0.2426, 0.6289, 0.3565], ["O", 0.8248, 0.7969, 0.2032], ["O", 0.1388, 0.3041, 0.9016], ["O", 0.2123, 0.2749, 0.1418], ["Hf", 0.0171, 0.2789, 0.0421], ["O", 0.1208, 0.8914, 0.8383], ["O", 0.3962, 0.5553, 0.3634], ["O", 0.5668, 0.7646, 0.3409], ["O", 0.72, 0.9067, 0.5128], ["O", 0.1682, 0.9469, 0.5707], ["O", 0.339, 0.7685, 0.44], ["O", 0.4651, 0.3764, 0.2003], ["O", 0.3457, 0.1344, 0.5428], ["Ga", 0.9017, 0.5905, 0.7206], ["Ga", 0.5294, 0.8462, 0.0214], ["Ga", 0.3595, 0.1273, 0.3898], ["Ga", 0.666, 0.2807, 0.4622], ["O", 0.5135, 0.6788, 0.0016], ["O", 0.2627, 0.5815, 0.8182], ["O", 0.5118, 0.0249, 0.3767], ["O", 0.1008, 0.1665, 0.3554], ["O", 0.1948, 0.5812, 0.4977], ["O", 0.8291, 0.7444, 0.7223], ["O", 0.468, 0.9177, 0.8834], ["Ga", 0.2652, 0.5822, 0.6571], ["Ga", 0.9344, 0.6949, 0.456], ["O", 0.8713, 0.2851, 0.9563], ["O", 0.5986, 0.7104, 0.7661], ["Ga", 0.7913, 0.2016, 0.2475], ["Ga", 0.0389, 0.936, 0.4684], ["Ga", 0.7165, 0.2625, 0.9943], ["Ga", 0.4763, 0.6675, 0.4516], ["Hf", 0.0791, 0.0282, 0.7115], ["Hf", 0.0081, 0.801, 0.1957], ["O", 0.039, 0.7049, 0.3418], ["O", 0.1481, 0.8958, 0.1163]]}, "run_times": ["r²SCAN and HSE06 on the channel's crystal in our DFT code (8 atoms): 28 s on 16 vCPUs (AMD EPYC).", "melt, quench and vibrations of the glass with PET-MAD, 6 runs (120 atoms): 2,593 to 2,874 s each on 4 vCPUs (AMD EPYC).", "r²SCAN relaxation of the glass in our DFT code, 6 runs (120 atoms): 208 to 909 s each on 16 vCPUs (AMD EPYC, Intel Xeon).", "levels of the glass in our DFT code, once with HSE06 and twice with dielectric-dependent PBE0, 6 runs (120 atoms): 415 to 1,217 s each on 16 vCPUs (AMD EPYC, Intel Xeon).", "melt and quench of the insulator on the channel with PET-MAD, 10 runs (263 atoms): 613 to 1,457 s each on 16 vCPUs (AMD EPYC, Intel Xeon).", "r²SCAN relaxation of the stack in our DFT code, 10 runs (263 atoms): 248 to 883 s each on 16 vCPUs (AMD EPYC, Intel Xeon)."]}